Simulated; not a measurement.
{"formula": "BaCaBiBr", "space_group": "R-3m", "property": "relaxed structure and formation energy", "method": {"name": "r²SCAN+rVV10", "program": "our DFT code"}, "notes": ["A learned potential took the relaxation's first steps, and DFT finished it. No distortion of lower symmetry was looked for, except any that an order of spins or orbitals brings, so the crystal may be unstable against one.", "The values with spin–orbit coupling rest on a further run, with no atom moved. All the others leave it out. In our tests on six compounds, our DFT code and VASP differed by 0.01 eV per atom on average in the coupling's effect on the formation energy.", "The hull is built from a list of measured and predicted phases of these elements, in the same method. Most of those were relaxed by a learned potential and then loosely by DFT, which in a few left the potential's cell as it was.", "Without spin–orbit coupling, which lowers free atoms of Tl, Pb, Bi and Po, the cohesive energy is too high.", "The formation energy is relative to bcc Ba, fcc Ca, rhombohedral Bi and solid Br₂.", "Our list of phases has no other structure of this formula, so none was compared.", "Without spin–orbit coupling, the gap in r²SCAN+rVV10 of a compound of Pb, Bi or Po can be far wider than the real one, as it is in PbTe and Bi₂Te₃.", "With spin–orbit coupling a gap in r²SCAN+rVV10 is usually too narrow, so it needn't be nearer the real one than the gap without."], "values": {"formation_energy_eV_per_atom": -1.654, "energy_above_hull_meV_per_atom": 24, "cohesive_energy_eV_per_atom": 3.77, "band_gap_eV": 2.17, "gap_is_direct": false, "least_direct_gap_eV": 2.27, "density_g_per_cm3": 4.95, "volume_Å3_per_atom": 39.08, "magnetic_order": "none", "formation_energy_with_spin_orbit_eV_per_atom": -1.638, "band_gap_with_spin_orbit_eV": 1.73, "least_direct_gap_with_spin_orbit_eV": 1.89, "dimensions_of_bonding": 3, "is_polar": false, "nearest_neighbours_Å": {"Ca–Bi": 3.19, "Ba–Br": 3.26}, "neighbours": {"Ba": "4 Br (3 at 3.26 and 1 at 3.38 Å) and 3 Bi at 3.71 Å [BaBr₄, all to one side, with angles of 69 and 108°]", "Ca": "4 Bi (3 at 3.19 and 1 at 3.27 Å) and 3 Ca at 3.83 Å", "Bi": "4 Ca (3 at 3.19 and 1 at 3.27 Å) and 3 Ba at 3.71 Å", "Br": "4 Ba (3 at 3.26 and 1 at 3.38 Å) [BrBa₄ tetrahedron]"}, "lowest_mixture_of_other_formulas": [{"formula": "Ca5Bi3Br", "space_group": "P6_3/mcm", "share_of_atoms": 0.45, "formation_energy_eV_per_atom": -1.319, "structure_is_by_analogy": true}, {"formula": "Ba5Bi3Br", "space_group": "P6_3/mcm", "share_of_atoms": 0.3, "formation_energy_eV_per_atom": -1.485, "structure_is_from": "our own calculations"}, {"formula": "BaBr2", "space_group": "Pnma", "share_of_atoms": 0.25, "formation_energy_eV_per_atom": -2.556, "structure_is_from": "the Materials Project"}], "energy_above_that_mixture_meV_per_atom": 24}, "structure": {"cell": {"a": 5.276, "c": 38.902}, "sites": [["Ba", "6c", 0, 0, 0.1084], ["Ca", "6c", 0, 0, 0.3035], ["Bi", "6c", 0, 0, 0.3874], ["Br", "6c", 0, 0, 0.1954]], "relaxed_in": "r²SCAN+rVV10", "before_relaxation": {"source": "a calculated one from the Alexandria database", "space_group": "R-3m", "cell": {"a": 5.326, "c": 39.83}, "sites": [["Ba", "6c", 0, 0, 0.1081], ["Ca", "6c", 0, 0, 0.304], ["Bi", "6c", 0, 0, 0.387], ["Br", "6c", 0, 0, 0.1956]]}}, "notes_on_the_results": {"notes": ["Through its 4 Br, Ba shares edges with 3 Ba, and corners with 6 Ba (Ba–Br–Ba 108°). That count leaves out Ca and Bi.", "No moments survive from a start with parallel spins.", "The band gap is indirect, from Γ to the zone-boundary point k = (0, 0.5, 1). The least direct gap lies at the zone-boundary point k = (0, 0.5, 1). Here k is in the reciprocal axes of the conventional cell."], "on_the_method": {"known_error": "On compounds with a large volume per atom in our tests, it missed measured formation enthalpies by 0.06 eV per atom and volumes by 1.7% on average. Its competing phases and elements may have used any of our builds. Put on one zero, their energies agreed within 0.13 meV per atom in nine of ten, but about one magnetic run in fifty ended in another state."}}, "run_times": {"relaxation_and_ground_state": ["The learned potential PET-MAD, first guess at the structure, which DFT may not use (8 atoms): 14 s on 4 vCPUs (Intel Xeon).", "Our DFT code, r²SCAN+rVV10 single point, 2 runs (8 atoms): 6 s (25 k-points) and 8 s (49 k-points, spin-polarised) on 4 vCPUs (Intel Xeon).", "Our DFT code, r²SCAN+rVV10 relaxation (8 atoms, 49 k-points, 7 steps): 14 s on 4 vCPUs (Intel Xeon).", "Our DFT code, r²SCAN+rVV10 relaxation (8 atoms, 144 k-points, 2 steps): 7 s on 16 vCPUs (Intel Xeon).", "Our DFT code, r²SCAN+rVV10 single point with band energies, 2 runs (8 atoms, 49 k-points): 8 s (bands at 8 k-points) and 12 s (bands at 28 k-points) on 4 vCPUs (Intel Xeon).", "Our DFT code, r²SCAN+rVV10+SOC single point with band energies, 2 runs (8 atoms, 25 k-points): 8 s (bands at 10 k-points) and 11 s (with a search for the band edges over many further k-points) on 16 vCPUs (Intel Xeon).", "Together these used 11 vCPU-minutes."]}}